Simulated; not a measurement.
{"formula": "NaYPaS4", "space_group": "Imma", "property": "relaxed structure and formation energy", "method": {"name": "r²SCAN+rVV10", "program": "dft", "known_error": "On compounds of Pa to Cm in our tests, with or without rVV10, it missed over 50 measured formation enthalpies by 0.07 to 0.08 eV per atom and 147 volumes by 2.2% on average. Its competing phases and elements may have used any of our builds. Put on one zero, their energies agreed within 0.13 meV per atom in nine of ten, but about one magnetic run in fifty ended in another state."}, "notes": ["A learned potential took the relaxation's first steps, and DFT finished it. No distortion of lower symmetry was looked for, except any that an order of spins or orbitals brings, so the crystal may be unstable against one.", "The values with spin–orbit coupling rest on a further run, with no atom moved and the spins started along c. All the others leave it out. With Pa to Cm we haven't tested the coupling's effect on the formation energy against measurement, and it can differ much between functionals and between programs.", "The hull is built from a list of measured and predicted phases of these elements, in the same method. Most of those were relaxed by a learned potential and then loosely by DFT, which in a few left the potential's cell as it was.", "In our tests the cohesive energies of 22 transition metals missed by 0.4 eV per atom on average, and a compound carries its elements' errors in proportion.", "In our tests the cohesive energies of Th to Cm missed by up to 1 eV per atom.", "A label such as S1 counts that element's sites, in the structure's order.", "The formation energy is relative to bcc Na, hcp Y (ferromagnetic in r²SCAN+rVV10, unlike the real metal; the moments lower that metal by about 40 meV per Y atom), tetragonal Pa and orthorhombic S₈.", "Our list of phases has no other structure of this formula, so none was compared.", "Few compounds of Pa have been made, so a missing competing phase is likelier than usual.", "A partly filled 5f shell has several states in r²SCAN, and a calculation can end in one that is up to 0.1 eV per atom above the lowest, with another gap and another ranking of the magnetic orders.", "The moments on protactinium are the spins alone, without the orbital moment, which opposes the spin and is usually as large or larger. The real moments on protactinium, and their order, may be quite different, or they may vanish.", "Protactinium has no stable isotope, so this crystal is radioactive.", "Its two gaps alone don't show whether spin–orbit coupling has inverted the bands.", "With spin–orbit coupling a gap in r²SCAN+rVV10 is usually too narrow, unless the bands are inverted, so it needn't be nearer the real one than the gap without.", "r²SCAN+rVV10 can choose the wrong magnetic order, or give one to a crystal that really has none."], "caution": "Some of these results are doubtful; see the notes after them.", "values": {"formation_energy_eV_per_atom": -1.982, "energy_above_hull_meV_per_atom": 80, "cohesive_energy_eV_per_atom": 5.5, "band_gap_eV": 0.43, "gap_is_direct": true, "least_direct_gap_eV": 0.43, "density_g_per_cm3": 4.11, "volume_Å3_per_atom": 27.18, "magnetic_order": "ferromagnetic", "kind_of_order_is_decided_in_this_method": false, "net_moment_μB_per_formula_unit": 1.0, "formation_energy_with_spin_orbit_eV_per_atom": -1.981, "band_gap_with_spin_orbit_eV": 0.26, "dimensions_of_bonding": 3, "is_polar": false, "nearest_neighbours_Å": {"Na–S": 2.72, "Pa–S": 2.72, "Y–S": 2.74}, "neighbours": {"Na": "4 S (2 at 2.72 and 2 at 2.74 Å) [NaS₄ tetrahedron, angles 106 to 115°]", "Y": "6 S (4 at 2.74 and 2 at 2.76 Å) [YS₆ octahedron, angles 84 to 96°]", "Pa": "6 S (2 at 2.72 and 4 at 2.76 Å) [PaS₆ octahedron, angles 82 to 98°]", "S1": "1 Na at 2.72 Å, 1 Pa at 2.72 Å and 2 Y at 2.74 Å", "S2": "1 Na at 2.74 Å, 1 Y at 2.76 Å and 2 Pa at 2.76 Å"}, "lowest_mixture_of_other_formulas": [{"formula": "NaYS2", "space_group": "R-3m", "share_of_atoms": 0.571, "formation_energy_eV_per_atom": -2.157, "structure_is_from": "the Materials Project"}, {"formula": "PaS2", "space_group": "P-62m", "share_of_atoms": 0.429, "formation_energy_eV_per_atom": -1.935, "structure_is_by_analogy": true}], "energy_above_that_mixture_meV_per_atom": 80}, "structure": {"cell": {"a": 8.022, "b": 8.303, "c": 11.428}, "sites": [["Na", "4e", 0, 0.25, 0.6347], ["Y", "4c", 0.25, 0.25, 0.25], ["Pa", "4a", 0, 0, 0], ["S", "8h", 0, 0.0262, 0.2375], ["S", "8i", 0.2263, 0.25, 0.0093]], "relaxed_in": "r²SCAN+rVV10", "before_relaxation": {"source": "a calculated one from the Alexandria database", "space_group": "Imma", "cell": {"a": 8.112, "b": 8.231, "c": 11.558}, "sites": [["Na", "4e", 0, 0.25, 0.6303], ["Y", "4c", 0.25, 0.25, 0.25], ["Pa", "4a", 0, 0, 0], ["S", "8h", 0, 0.0241, 0.2341], ["S", "8i", 0.2236, 0.25, 0.0112]]}}, "notes_on_the_results": {"notes": ["The lowest orders that were compared lie within 1 meV per magnetic atom of each other, so in this method the crystal would order only below about 10 K, if at all, unless other pairs of spins couple more strongly.", "Through its 4 S, Na shares corners with 6 Y and 6 Pa. Through its 6 S, Y shares edges with 2 Y and 4 Pa, and corners with 6 Na. Through its 6 S, Pa shares edges with 4 Y and 2 Pa, and corners with 6 Na.", "The magnetic order is undecided, since the lowest states are too close to rank with confidence.", "The gap depends on the order: in r²SCAN+rVV10 and on the same k-points, another state, with opposed spins and no net moment, has a gap that is 0.17 eV wider.", "The band gap is direct, at Γ. Both edges of the gap belong to the majority spin. r²SCAN puts the filled 5f levels of protactinium too high and the empty ones too low, so the real gap may be much wider than r²SCAN's."]}, "run_times": {"relaxation_and_ground_state": ["The learned potential PET-MAD, first guess at the structure, which DFT may not use (14 atoms): 15 s on 4 vCPUs (Intel Xeon).", "r²SCAN+rVV10 single point, 5 runs (14 atoms): from 7 s (3×3×3 k-mesh, light settings) to 19 s (48 k-points, spin-polarised, light settings) on 4 vCPUs (Intel Xeon), summing to 70 s.", "r²SCAN+rVV10 single point, 10 runs (spin-polarised): from 8 s (14 atoms, 4×4×4 k-mesh, light settings) to 60 s (28 atoms, 64 k-points) on 16 vCPUs (Intel Xeon), summing to 4.2 min.", "r²SCAN+rVV10 relaxation (14 atoms, 48 k-points, spin-polarised, 5 steps): 11 s on 16 vCPUs (AMD EPYC).", "r²SCAN+rVV10 single point with band energies, 3 runs (14 atoms, spin-polarised): from 11 s (3×3×3 k-mesh, bands at 12 k-points) to 22 s (128 k-points, bands at 76 k-points) on 16 vCPUs (Intel Xeon), summing to 50 s.", "r²SCAN+rVV10+SOC single point with band energies, 2 runs (14 atoms, 3×3×3 k-mesh): 18 s (bands at 12 k-points) and 32 s (with a search for the band edges over many further k-points) on 16 vCPUs (Intel Xeon).", "Together these used 1.7 vCPU-hours."]}}